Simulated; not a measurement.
{"formula": "Rb3La3CeS8", "space_group": "R-3m", "property": "band gap", "method": {"name": "HSE06, without phonons or spin–orbit coupling, but for the values that name the coupling", "program": "dft", "known_error": "In our three tests on gaps that end in an empty f level, HSE06 without spin–orbit coupling lay 0 to 1.1 eV above the measured optical gap."}, "notes": ["Coordinates of k are in the reciprocal axes of the conventional cell.", "The remaining notes are on the crystal's structure and ground state.", "r²SCAN leaves the 4f electron of trivalent Ce at the Fermi level, which can make an insulator a metal. A partly filled 4f shell has several states in r²SCAN, and a calculation can end in one that is up to 0.1 eV per atom above the lowest."], "caution": "The crystal's structure or ground state is in some doubt; see the notes after the results.", "values": {"band_gap_eV": 2.62, "gap_type": "indirect", "valence_top_at": "zone-boundary point k = (0, 0.5, 1)", "conduction_bottom_at": "zone-boundary point k = (0, 0, 1.5)", "least_direct_gap_eV": 2.67, "least_direct_gap_at": "zone-boundary point k = (0, 0.5, 1)", "band_gap_with_spin_orbit_eV": 2.53}, "structure": {"cell": {"a": 8.486, "c": 22.986}, "sites": [["Rb", "9d", 0.5, 0, 0.5], ["La", "9e", 0.5, 0, 0], ["Ce", "3a", 0, 0, 0], ["S", "6c", 0, 0, 0.2666], ["S", "18h", 0.1584, 0.8416, 0.0635]], "relaxed_in": "r²SCAN+rVV10", "starting_structure": "a calculated one from the Alexandria database"}, "ground_state": {"method": "r²SCAN+rVV10", "program": "dft", "energy_above_hull_meV_per_atom": 35, "band_gap_eV": 1.56, "magnetic_order": "none"}, "notes_on_the_results": {"notes": ["The gap with spin–orbit coupling is HSE06's, less the 0.09 eV that the coupling takes from the gap in r²SCAN on this structure.", "The remaining notes are on the crystal's structure and ground state.", "Its Ce comes out tetravalent, with no moment, which is doubtful in a compound without N, O, F or Cl: in our tests Ce was trivalent in all 30 such compounds that had a gap and a measured structure, though most of their formulas ask for that. So the real crystal, if it exists, may have moments on Ce, and then a narrower gap or none, whatever the method's usual error."]}, "run_times": {"this_property": ["HSE06 single point with band energies (15 atoms, 25 k-points, bands at 3 k-points): 69 s on 16 vCPUs (AMD EPYC).", "r²SCAN single point, 2 runs (15 atoms): 5 s (25 k-points) and 21 s (108 k-points) on 4 vCPUs.", "r²SCAN single point with band energies, 2 runs (15 atoms, 25 k-points): 5 s (bands at 35 k-points) and 5 s (bands at 29 k-points) on 16 vCPUs (AMD EPYC).", "r²SCAN single point with band energies (15 atoms, 25 k-points, bands at 26 k-points): 13 s on 4 vCPUs (AMD EPYC).", "r²SCAN+SOC single point with band energies (15 atoms, 25 k-points, with a search for the band edges over many further k-points): 12 s on 16 vCPUs (Intel Xeon).", "Together these used 27 vCPU-minutes.", "Of these, the runs added for a study of the band edges with spin–orbit coupling (methods run: r²SCAN, r²SCAN+SOC) used 8.5 vCPU-minutes.", "A calculation may also rest on runs that weren't added for it."]}}